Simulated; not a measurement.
{"formula": "PtTe", "space_group": "R-3m", "property": "formation and cohesive energy", "units": {"formation energy": "eV per atom", "cohesive energy": "eV per atom"}, "notes": ["The measured volume is a single paper's, mostly at room temperature, and other papers' can differ from it by 1 or 2%.", "These energies are for 0 K, without zero-point motion, and without spin–orbit coupling unless their method names it.", "The starting structure is a measured one from the Crystallography Open Database, with 4 atoms in the primitive cell.", "A method without structure_from relaxed the crystal itself. Its time sums all of its runs on this crystal, with any search of magnetic orders. A method with structure_from starts from that ground state, whose runs its time leaves out, and so does one with relaxed_again_from, which then relaxes the crystal by its own method. Runs on elements and free atoms, which many crystals share, are mostly left out too. Machines differ, so like runs' times can differ severalfold. K-points are counted before symmetry."], "calculated": {"the local density approximation": [{"method": "LDA", "program": "our DFT code", "notes": ["Its PAW files were made for PBE, and in tests two programs' LDA formation energies typically differed by 0.01 eV per atom, and by 0.02 in oxides."], "values": {"formation energy": -0.345}, "volume_above_measured_percent": -2.8, "vCPU_hours": 0.076, "longest_run": "Our DFT code, LDA single point with band energies (4 atoms, 500 k-points, bands at 266 k-points): 10 s on 4 vCPUs (AMD EPYC)"}], "GGAs": [{"method": "AM05", "program": "VASP 6.6.1", "values": {"formation energy": -0.332}, "volume_above_measured_percent": 0.1}, {"method": "BLYP", "program": "our DFT code", "values": {"formation energy": -0.338}, "volume_above_measured_percent": 18.9, "vCPU_hours": 0.098, "longest_run": "Our DFT code, BLYP relaxation (4 atoms, 392 k-points, 7 steps): 11 s on 4 vCPUs (AMD EPYC)"}, {"method": "PBE", "program": "our DFT code", "values": {"formation energy": -0.336}, "volume_above_measured_percent": 5.7, "vCPU_hours": 0.097, "longest_run": "Our DFT code, PBE relaxation (4 atoms, 2,704 k-points, 7 steps): 14 s on 16 vCPUs (AMD EPYC)"}, {"method": "PBEsol", "program": "our DFT code", "values": {"formation energy": -0.338}, "volume_above_measured_percent": -0.7, "vCPU_hours": 0.074, "longest_run": "Our DFT code, PBEsol relaxation (4 atoms, 2,704 k-points, 6 steps): 9 s on 16 vCPUs (AMD EPYC)"}, {"method": "revPBE", "program": "our DFT code", "values": {"formation energy": -0.331}, "volume_above_measured_percent": 9.2, "vCPU_hours": 0.067, "longest_run": "Our DFT code, revPBE single point with band energies (4 atoms, 500 k-points, bands at 213 k-points): 8 s on 4 vCPUs (AMD EPYC)"}, {"method": "RPBE", "program": "our DFT code", "values": {"formation energy": -0.318}, "volume_above_measured_percent": 11.4, "vCPU_hours": 0.078, "longest_run": "Our DFT code, RPBE relaxation (4 atoms, 500 k-points, 8 steps): 9 s on 4 vCPUs (AMD EPYC)"}], "GGAs with dispersion forces": [{"method": "BEEF-vdW", "program": "VASP 6.6.1", "values": {"formation energy": -0.309}, "volume_above_measured_percent": 8.8, "notes_on_the_results": {"notes": ["Its formation energy is from fcc Pt (space group Fm-3m, ferromagnetic in BEEF-vdW, unlike the real metal) and trigonal Te (space group P3_121)."]}}, {"method": "optB86b-vdW", "program": "VASP 6.6.1", "values": {"formation energy": -0.311}, "volume_above_measured_percent": 2.3}, {"method": "optB88-vdW", "program": "VASP 6.6.1", "values": {"formation energy": -0.321}, "volume_above_measured_percent": 5.3}, {"method": "PBE+D3", "program": "our DFT code", "values": {"formation energy": -0.308}, "volume_above_measured_percent": -1.3, "vCPU_hours": 0.11, "longest_run": "Our DFT code, PBE+D3 single point (8 atoms, 196 k-points, spin-polarised, light settings): 9 s on 4 vCPUs (AMD EPYC)"}, {"method": "rev-vdW-DF2", "program": "VASP 6.6.1", "values": {"formation energy": -0.317}, "volume_above_measured_percent": 2.6}, {"method": "revPBE+D3", "program": "our DFT code", "values": {"formation energy": -0.284}, "volume_above_measured_percent": -4.2, "vCPU_hours": 0.15, "longest_run": "Our DFT code, revPBE+D3 single point with band energies (4 atoms, 500 k-points, bands at 266 k-points): 16 s on 4 vCPUs (AMD EPYC)"}, {"method": "rVV10", "program": "VASP 6.6.1", "values": {"formation energy": -0.292}, "volume_above_measured_percent": 8.6}, {"method": "vdW-DF-cx", "program": "VASP 6.6.1", "values": {"formation energy": -0.308}, "volume_above_measured_percent": 0.1}, {"method": "vdW-DF2", "program": "VASP 6.6.1", "values": {"formation energy": -0.316}, "volume_above_measured_percent": 19.3}, {"method": "vdW-DF3-opt2", "program": "VASP 6.6.1", "values": {"formation energy": -0.32}, "volume_above_measured_percent": 2.1}], "meta-GGAs": [{"method": "LAK", "program": "VASP 6.6.1", "notes": ["Its formation energy is from fcc Pt (space group Fm-3m, ferromagnetic in LAK, unlike the real metal) and trigonal Te (space group P3_121)."], "values": {"formation energy": -0.388}, "volume_above_measured_percent": 13.4}, {"method": "MS2", "program": "VASP 6.6.1", "values": {"formation energy": -0.372}, "volume_above_measured_percent": -0.9}, {"method": "OFR2", "program": "VASP 6.6.1", "notes": ["In our tests this functional took one or more elements, which it isn't run on, to energies that seem too low by over 0.1 eV per atom. A compound could do the same."], "values": {"formation energy": -0.366}, "volume_above_measured_percent": 0.9}, {"method": "revTPSS", "program": "VASP 6.6.1", "notes": ["In our tests this functional took one or more elements, which it isn't run on, to energies that seem too low by over 0.1 eV per atom. A compound could do the same."], "values": {"formation energy": -0.28}, "volume_above_measured_percent": 0.7}, {"method": "r²SCAN", "program": "our DFT code", "values": {"formation energy": -0.381, "cohesive energy": 4.36}, "volume_above_measured_percent": 4.3, "vCPU_hours": 0.12, "longest_run": "Our DFT code, r²SCAN single point with density of states (4 atoms, 1,728 k-points): 15 s on 4 vCPUs (AMD EPYC)"}, {"method": "r²SCAN", "program": "VASP 6.6.1", "values": {"formation energy": -0.388, "cohesive energy": 4.35}, "volume_above_measured_percent": 4.4}, {"method": "r²SCAN+D3", "program": "our DFT code", "values": {"formation energy": -0.367}, "volume_above_measured_percent": 0.6, "vCPU_hours": 0.083, "longest_run": "Our DFT code, r²SCAN+D3 relaxation (4 atoms, 2,704 k-points, 6 steps): 9 s on 16 vCPUs (AMD EPYC)"}, {"method": "r²SCAN+D4", "program": "our DFT code", "values": {"formation energy": -0.376}, "volume_above_measured_percent": 1.7, "vCPU_hours": 0.09, "longest_run": "Our DFT code, r²SCAN+D4 relaxation (4 atoms, 2,704 k-points, 5 steps): 36 s on 4 vCPUs (AMD EPYC)"}, {"method": "r²SCAN+rVV10", "program": "our DFT code", "values": {"formation energy": -0.367, "cohesive energy": 4.68}, "volume_above_measured_percent": 1.2, "vCPU_hours": 0.097, "longest_run": "Our DFT code, r²SCAN+rVV10 relaxation (4 atoms, 2,704 k-points, 6 steps): 33 s on 4 vCPUs (Intel Xeon 6975P-C)"}, {"method": "SCAN", "program": "VASP 6.6.1", "notes": ["Its formation energy is from fcc Pt (space group Fm-3m, ferromagnetic in SCAN, unlike the real metal) and trigonal Te (space group P3_121)."], "values": {"formation energy": -0.519}, "volume_above_measured_percent": 1.4}, {"method": "r²SCAN+rVV10, corrected for spin–orbit coupling", "program": "our DFT code", "structure_from": "r²SCAN+rVV10", "spin_orbit_shift_from": {"formation energy": "r²SCAN+rVV10+SOC in our DFT code"}, "values": {"formation energy": -0.34}, "vCPU_hours": 0.044, "longest_run": "Our DFT code, r²SCAN+rVV10+SOC single point with density of states (4 atoms, 1,728 k-points): 10 s on 16 vCPUs (AMD EPYC)"}, {"method": "r²SCAN, corrected for spin–orbit coupling", "program": "our DFT code", "structure_from": "r²SCAN", "spin_orbit_shift_from": {"formation energy": "r²SCAN+SOC in our DFT code"}, "values": {"formation energy": -0.354}, "vCPU_hours": 0.044, "longest_run": "Our DFT code, r²SCAN+SOC single point with density of states (4 atoms, 1,728 k-points): 10 s on 16 vCPUs (AMD EPYC)"}], "hybrid functionals": [{"method": "B3LYP", "program": "our DFT code", "values": {"formation energy": -0.399}, "volume_above_measured_percent": 11.4, "vCPU_hours": 2.3, "longest_run": "Our DFT code, B3LYP relaxation (4 atoms, 256 k-points, 7 steps): 4.0 min on 16 vCPUs (Intel Xeon)", "notes_on_the_results": {"notes": ["Its formation energy is from fcc Pt (space group Fm-3m, ferromagnetic in the lowest state that our search found in B3LYP, unlike the real metal) and trigonal Te (space group P3_121)."]}}, {"method": "HSE06+D3", "program": "our DFT code", "values": {"formation energy": -0.417}, "volume_above_measured_percent": -5.8, "vCPU_hours": 2.5, "longest_run": "Our DFT code, HSE06+D3 relaxation (4 atoms, 256 k-points, 8 steps): 5.0 min on 16 vCPUs (AMD EPYC)", "notes_on_the_results": {"notes": ["Its formation energy is from fcc Pt (space group Fm-3m, ferromagnetic in the lowest state that our search found in HSE06+D3, unlike the real metal; the moments lower it by about 40 meV per atom) and trigonal Te (space group P3_121)."]}}, {"method": "HSEsol", "program": "our DFT code", "values": {"formation energy": -0.46}, "volume_above_measured_percent": -2.0, "vCPU_hours": 1.6, "longest_run": "Our DFT code, HSEsol relaxation (4 atoms, 256 k-points, 8 steps): 2.4 min on 16 vCPUs (AMD EPYC)", "notes_on_the_results": {"notes": ["Its formation energy is from fcc Pt (space group Fm-3m, ferromagnetic in the lowest state that our search found in HSEsol, unlike the real metal) and trigonal Te (space group P3_121)."]}}, {"method": "PBE0", "program": "our DFT code", "values": {"formation energy": -0.443}, "volume_above_measured_percent": 1.9, "vCPU_hours": 2.0, "longest_run": "Our DFT code, PBE0 relaxation (4 atoms, 256 k-points, 7 steps): 2.1 min on 16 vCPUs (AMD EPYC)", "notes_on_the_results": {"notes": ["Its formation energy is from fcc Pt (space group Fm-3m, ferromagnetic in the lowest state that our search found in PBE0, unlike the real metal) and trigonal Te (space group P3_121)."]}}, {"method": "r²SCANh", "program": "our DFT code", "values": {"formation energy": -0.421}, "volume_above_measured_percent": 2.8, "vCPU_hours": 2.5, "longest_run": "Our DFT code, r²SCANh relaxation (4 atoms, 256 k-points, 5 steps): 4.5 min on 16 vCPUs (Intel Xeon)", "notes_on_the_results": {"notes": ["Its formation energy is from fcc Pt (space group Fm-3m, ferromagnetic in the lowest state that our search found in r²SCANh, unlike the real metal) and trigonal Te (space group P3_121)."]}}]}}